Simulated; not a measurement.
{"step": "Al(CH3CH(CH2)CH3)3Cl* → Al(CH3CH(CH2)CH3)3* + Cl*", "abbreviations": {"CH3CH(CH2)CH3": "isobutyl, C4H9"}, "face": "Al₃Ta(110)", "about": "Part of a network of reactions for the thermal atomic layer deposition of Al3Ta on itself. The slab was cut from the crystal at rev-vdW-DF2's lattice (a = 3.846, c = 8.550 Å), and is 8.1 Å thick, with its lowest 57% of atoms held and Al outermost. In rev-vdW-DF2 it had the lowest surface energy of 23 endings of 9 low-index faces that aren't polar, each in its smallest cell, at chemical potentials midway between those of the film's equilibria with its two neighbouring solids. In rev-vdW-DF2's tests of this slab with Cl, CO and an adatom, a finer k-mesh than the energies' moved an energy of adsorption by up to 0.01 eV (0.7%), a wider cell (where the site was the same) by 0.01 eV (0.6%), and more held layers by 0.04 eV (2.3%), where the percentages are of those energies' mean size.", "method": "Plane-wave PAW DFT in our DFT code. rev-vdW-DF2 made the structures and vibrations, from starts that learned potentials proposed, and r²SCAN+rVV10, optB88-vdW and RPBE are single points on those structures. optB88-vdW is close kin to rev-vdW-DF2, so their agreement shows little, and RPBE has no dispersion, so it binds large fragments too weakly. A star marks what is adsorbed. Each fragment is alone in its cell on a clean face, where a film that grows is crowded and rough. Energies are electronic, with no zero-point energy unless they say so. The slab is Al88Ta24, with its lowest 64 atoms held, in a cell of 1.86 nm² by 27.5 Å, with a dipole correction. Its k-mesh is 2×2 shifted for structures and 3×3 shifted for energies, which are extrapolated from a Gaussian smearing of 0.2 eV. Each energy had a search for lower electronic states. rev-vdW-DF2's also tested for a magnet, and the other methods have spin only where it found one. Wavenumbers are with the slab held still, so by the reduced mass the stretch of a bond to one of its atoms is too low, by up to about half where that atom is much the lighter. Reactants and products are each at their lowest found, and apart, from runs that aren't among those timed here. For a metal complex that any cycle doses, a whole silane, H2, O2, O3 and N2O, that is only among the forms in which it lands from the gas. Atoms count as bonded within 1.22 times the sum of their covalent radii plus 0.1 Å, and hollows of different stacking aren't told apart.", "search": "The learned potential PET-MAD began 36 scans and 80 guesses with the bonds half made, and refined the lowest, which it also tried at 24 other places. Another learned potential climbed from 32 copies of the lowest tops. DFT tried 3 of the lowest paths, and a lower one may exist. Moves between sites and conformers are taken to be faster than the step. One calculator jumped between all these structures, which is the likely cause of any warning on its trajectory's energy.", "known_errors": ["Against 15 barriers of small molecules on Ru, Rh, Ir and NiAl, derived from measurements (three are those of functionals that match molecular beams, one of them RPBE), the mean absolute error was 0.41 eV (46% of the mean size) in rev-vdW-DF2, 0.50 (55%) in r²SCAN+rVV10, 0.35 (39%) in optB88-vdW and 0.16 (18%) in RPBE. On average rev-vdW-DF2 put the 7 from the gas 0.56 eV (77%) too low, the 5 splittings on the surface 0.29 eV (31%) too low and the 3 recombinations 0.28 eV (22%) too high. In rev-vdW-DF2, 29 differences between them of over 0.2 eV (0.87 on average) were 58% off, and 86% had the right sign. So rev-vdW-DF2 missed our pass mark (0.2 eV and 25%, with differences under 50% off and 85% right in sign). RPBE met it. Trends between faces are barely tested. No measured case had a halogen, a precursor or a large ligand, or was on Mo or a silicide.", "In all 26 whole reactions that were checked against tabulated enthalpies (of metal halides, carbonyls and RuO₄), all four methods put the way from the gaseous precursor to the film too far uphill, by a mean 1.6 to 1.9 eV a molecule (47% to 57% of the mean size). Their spread doesn't show this error, and how it's shared among the steps is unknown.", "A random 162 steps were searched again on PET-MAD alone, about three times as hard and from another seed. In rev-vdW-DF2 its top was over 0.1 eV lower (about 14% of a typical barrier) in 24, and that much higher in 11. Only 10 of the lower ones were converged saddles that lead to the products, and those were at most 0.5 eV lower.", "As a test of the program alone, VASP made r²SCAN+rVV10 single points on the same structures for 1099 steps of smaller fragments without spin. Its barriers differed from our DFT code's by a mean 0.004 eV (0.6% of their mean size), and by at most 0.03."], "outcome": "The top is a saddle that was converged on DFT's forces, with a negative curvature along its mode. DFT relaxations from its two sides gave the structures before and after it. Those could stop at 0.05 eV/Å, so either may be a shelf and no true minimum.", "top_above_the_reactants_eV": {"rev-vdW-DF2": 0.48, "r²SCAN+rVV10": 0.56, "optB88-vdW": 0.46, "RPBE": 0.37, "range": "0.19 eV, 41% of their mean size (0.10 eV without RPBE)"}, "reaction_energy_eV": {"rev-vdW-DF2": 0.15, "r²SCAN+rVV10": 0.09, "optB88-vdW": 0.28, "RPBE": 0.33, "range": "0.24 eV, 113% of their mean size (0.19 eV without RPBE)", "signs": "agree"}, "rates": {"about": "By transition-state theory, at kT/h over the highest in free energy of the top and the two sides, with no tunnelling, diffusion or count of equivalent paths. Where two fragments meet, a constant is per site, and is to be multiplied by both coverages. The adsorbate's atoms vibrate harmonically on a rigid slab, with imaginary modes and those under 50 cm⁻¹ raised to that, which understates the entropy of what is loosely bound.", "°C": [200, 300, 400], "forward": {"rev-vdW-DF2_zero_point_change_to_the_top_eV": 0.0, "rev-vdW-DF2_prefactor_over_the_top_at_300_°C_per_s": "1.3e+13", "log10_rate_constant_per_s": {"rev-vdW-DF2": [8.0, 8.9, 9.6], "r²SCAN+rVV10": [7.1, 8.2, 8.9], "optB88-vdW": [8.1, 9.0, 9.7], "RPBE": [9.1, 9.8, 10.3], "range": [2.0, 1.6, 1.4], "range_without_RPBE": [1.0, 0.8, 0.8]}}, "backward": {"rev-vdW-DF2_zero_point_change_to_the_top_eV": -0.01, "rev-vdW-DF2_prefactor_over_the_top_at_300_°C_per_s": "2.4e+13", "log10_rate_constant_per_s": {"rev-vdW-DF2": [10.0, 10.6, 11.0], "r²SCAN+rVV10": [8.4, 9.3, 9.9], "optB88-vdW": [11.6, 11.9, 12.1], "RPBE": [13.0, 13.1, 13.1], "range": [4.6, 3.8, 3.2], "range_without_RPBE": [3.2, 2.6, 2.2]}}}, "in_rev-vdW-DF2": {"apart": {"Al(CH3CH(CH2)CH3)3Cl*": "Cl to 1 Al", "Al(CH3CH(CH2)CH3)3*": "Al to 2 Al and 1 Ta; C to 1 Al", "Cl*": "Cl to 2 Al"}, "along_the_path": {"before": {"eV_against_the_top_on_the_structures_mesh": -0.44, "parting_Al1–Cl41_Å": 2.41, "bonded": "Cl to 1 Al"}, "top": {"eV_against_the_top_on_the_structures_mesh": 0.0, "parting_Al1–Cl41_Å": 3.62, "bonded": "Cl to 1 Al"}, "after": {"eV_against_the_top_on_the_structures_mesh": -0.03, "parting_Al1–Cl41_Å": 4.79, "bonded": "Cl to 1 Al"}}, "at_the_top": {"bonds_to_the_slab_Å": {"Cl41–Al(s)": [2.27]}, "own_bonds_Å": {"Al1–C2": 1.97, "C2–C5": 1.54, "C5–C7": 1.53, "C5–C11": 1.53, "Al1–C15": 1.98, "C15–C18": 1.54, "C18–C20": 1.53, "C18–C24": 1.53, "Al1–C28": 2.02, "C28–C31": 1.54, "C31–C33": 1.53, "C31–C37": 1.53}, "bader_charge_e": -0.96, "bader_charges_e": {"Al1": 2.22, "C2": -0.7, "C5": 0.08, "C7": 0.02, "C11": 0.02, "C15": -0.69, "C18": 0.09, "C20": 0.03, "C24": 0.01, "C28": -0.69, "C31": 0.08, "C33": 0.02, "C37": 0.02, "Cl41": -0.83}, "work_function_eV": {"clean": 4.01, "with_it": 4.03}, "largest_move_of_a_slab_atom_Å": 0.18, "wavenumbers_cm-1": "18i 21 24 28 35 41 52 56 61 66 72 83 86 90 105 111 135 172 196 210 235 240 242 246 254 266 272 309 350 364 367 378 383 403 427 456 536 572 634 639 664 748 784 808 810 892 894 894 930 933 935 938 942 943 945 992 997 1004 1048 1060 1121 1140 1142 1161 1162 1163 1174 1179 1185 1273 1294 1302 1302 1308 1309 1341 1343 1349 1358 1361 1366 1382 1386 1395 1422 1423 1429 1432 1436 1437 1442 1443 1447 1449 1450 1453 2689 2811 2852 2867 2875 2878 2885 2901 2907 2909 2916 2923 2926 2930 2932 2964 2965 2971 2979 2979 2986 2989 2996 2996 2997 2998 3006", "structure_Å": "Al1 0.00 0.00 4.16; C2 0.22 1.90 4.62; H3 -0.81 2.27 4.79; H4 0.71 1.99 5.61; C5 0.93 2.84 3.62; H6 0.62 2.57 2.59; C7 0.54 4.30 3.84; H8 0.80 4.62 4.87; H9 -0.54 4.44 3.71; H10 1.06 4.97 3.14; C11 2.45 2.67 3.71; H12 2.82 2.92 4.72; H13 2.97 3.34 3.00; H14 2.77 1.64 3.48; C15 -1.25 -1.19 5.13; H16 -2.00 -0.60 5.68; H17 -0.63 -1.66 5.92; C18 -1.96 -2.29 4.32; H19 -1.23 -2.76 3.63; C20 -2.50 -3.41 5.22; H21 -1.69 -3.87 5.81; H22 -3.24 -3.00 5.93; H23 -3.00 -4.20 4.63; C24 -3.09 -1.70 3.47; H25 -2.72 -0.95 2.75; H26 -3.84 -1.21 4.11; H27 -3.61 -2.49 2.90; C28 1.19 -0.89 2.80; H29 1.66 -0.04 2.25; H30 0.48 -1.41 2.13; C31 2.27 -1.87 3.28; H32 2.91 -2.13 2.40; C33 3.21 -1.25 4.31; H34 4.00 -1.96 4.61; H35 2.66 -0.96 5.23; H36 3.70 -0.35 3.92; C37 1.68 -3.19 3.77; H38 2.47 -3.91 4.01; H39 1.03 -3.64 3.01; H40 1.07 -3.04 4.68; Cl41 -2.46 1.91 2.32; Al(s) -2.90 2.56 0.18"}}, "notes": ["Whatever has over nine atoms other than H is in a wider cell than the rest. Each energy is taken against its own cell's clean slab."], "run_times": ["a search for a fragment's poses with the learned potential PET-MAD (153 atoms): 1,219 s on 16 vCPUs (AMD EPYC).", "a search for a step's saddles with the learned potential PET-MAD (153 atoms): 3,828 s on 16 vCPUs (AMD EPYC).", "rev-vdW-DF2 search for a saddle and its ends in our DFT code, with the learned potential PET-MAD choosing the steps, 2 runs (153 atoms): 1,616 to 2,110 s each on 16 vCPUs (AMD EPYC, Intel Xeon).", "rev-vdW-DF2 relaxation of a slab in our DFT code (112 atoms): 74 s on 16 vCPUs (AMD EPYC).", "rev-vdW-DF2 single point on a slab in our DFT code, with a search for lower electronic states, 2 runs (112 atoms): 42 to 577 s each on 16 vCPUs (AMD EPYC).", "r²SCAN+rVV10 single point on a slab in our DFT code, with a search for lower electronic states, 2 runs (112 to 153 atoms): 257 to 509 s each on 16 vCPUs (AMD EPYC, Intel Xeon).", "optB88-vdW single point on a slab in our DFT code, with a search for lower electronic states, 2 runs (112 to 153 atoms): 103 to 168 s each on 16 vCPUs (AMD EPYC, Intel Xeon).", "RPBE single point on a slab in our DFT code, with a search for lower electronic states, 2 runs (112 to 153 atoms): 89 to 92 s each on 16 vCPUs (AMD EPYC, Intel Xeon).", "searches for saddles and their ends with a learned potential, and not DFT (153 atoms): 21 s on one shared H100.", "a run of our DFT code that needed more memory (153 atoms): 322 s on 16 vCPUs (AMD EPYC).", "rev-vdW-DF2 single point on a slab in our DFT code, with a search for lower electronic states (153 atoms): 204 s on 32 vCPUs (AMD EPYC).", "rev-vdW-DF2 force constants of an adsorbate by finite differences in our DFT code, 7 runs (153 atoms): 1,061 to 1,780 s each on 16 vCPUs (AMD EPYC, Intel Xeon)."]}